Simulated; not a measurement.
{"formula": "CaRhAuSi2", "space_group": "I-4m2", "property": "plasma frequency and Fermi velocity", "method": {"name": "r²SCAN", "program": "The DFT code and BoltzTraP2 26.3.1", "known_error": "In our tests on 28 metals, its plasma frequencies missed the measured ones by 13% in the median and were mostly too high, most of all in the magnets Fe and FeSn, at 1.7 and 2.6 times the measured."}, "notes": ["BoltzTraP2 interpolated the bands from 210 irreducible k-points. The sums over the Fermi surface are at 300 K, without spin–orbit coupling. The plasma frequency is Drude's, unscreened. All electrons are taken to have one mean free path λ, which isn't calculated. Correlations that make electrons heavier are left out."], "structure": {"cell": {"a": 4.189, "c": 10.011}, "sites": [["Ca", "2a", 0, 0, 0], ["Rh", "2c", 0, 0.5, 0.25], ["Au", "2d", 0, 0.5, 0.75], ["Si", "4e", 0, 0, 0.3806]], "relaxed_in": "r²SCAN", "starting_structure": "a calculated one from the Open Quantum Materials Database"}, "values": {"plasma_frequency_eV": 4.72, "rms_fermi_velocity_1e5_m_per_s": 5.14, "resistivity_times_mean_free_path_1e-16_ohm_m2": 12.1, "lowest_plasma_frequency_eV": 4.68, "highest_plasma_frequency_eV": 4.74, "resistivity_times_mean_free_path_along_best_axis_1e-16_ohm_m2": 11.3, "resistivity_times_mean_free_path_along_worst_axis_1e-16_ohm_m2": 13.9}, "ground_state": {"method": "r²SCAN", "program": "dft", "energy_above_hull_meV_per_atom": 100, "magnetic_order": "none"}, "notes_on_the_results": {"notes": ["The plasma frequency is 4.74 eV in the ab plane and 4.68 along c, with a root mean square of 4.72. On their own k-mesh, these sums have 0.57 states per eV and atom at the Fermi level.", "The resistivity times λ is 11.3 × 10⁻¹⁶ Ω m² in the ab plane and 13.9 along c, with a harmonic mean of 12.1."]}, "run_times": {"this_property": ["r²SCAN single point with band energies, 3 runs (5 atoms, 512 k-points): from 12 s (bands at 89 k-points) to 36 s (bands at 320 k-points) on 4 vCPUs, summing to 67 s.", "BoltzTraP2, band interpolation and Boltzmann transport, 2 runs (5 atoms, 4 bands): 11 s (89 irreducible k-points) and 11 s (210 irreducible k-points) on 4 vCPUs (Intel Xeon).", "Together these used 5.9 vCPU-minutes."]}}